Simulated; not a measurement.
{"formula": "Sr2PtSbN", "space_group": "P4/mmm", "property": "Bader charges", "method": {"name": "r²SCAN+rVV10, with Bader's analysis of the density", "program": "our DFT code", "known_error": "In our tests on over 100 crystals, our DFT code's and VASP's mean charges of an element differed by 0.01 e in the median, and by about 0.3 e at most, in perchlorates, where our DFT code's match a calculation with all the electrons."}, "notes": ["A Bader charge is not an oxidation state: in a salt it's usually smaller, and in an alloy it also counts how the atoms share the space.", "Our own script averages the atoms' charges, and gives any maximum of the density on a bond between two like atoms of a non-metal or metalloid to those atoms.", "Electrons between the atoms, as in an electride, count as an atom's unless the density has a maximum there.", "The values leave out spin–orbit coupling."], "values": {"mean_charges_e": {"Sr": 1.43, "Pt": -0.15, "Sb": -1.48, "N": -1.24}, "mean_basin_volumes_Å3": {"Sr": 19.0, "Pt": 26.7, "Sb": 42.9, "N": 13.4}}, "structure": {"cell": {"a": 5.672, "c": 3.762}, "sites": [["Sr", "2e", 0, 0.5, 0.5], ["Pt", "1a", 0, 0, 0], ["Sb", "1c", 0.5, 0.5, 0], ["N", "1b", 0, 0, 0.5]], "relaxed_in": "r²SCAN+rVV10", "starting_structure": "a calculated one from the Alexandria database"}, "ground_state": {"method": "r²SCAN+rVV10", "program": "our DFT code", "energy_above_hull_meV_per_atom": 92, "magnetic_order": "none"}, "run_times": {"this_property": ["Our DFT code, r²SCAN+rVV10 single point with Bader charges (5 atoms, 720 k-points): 21 s on 4 vCPUs (Intel Xeon)."]}}